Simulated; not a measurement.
{"material": "amorphous SiO₂/largely crystalline HfO₂ with an oxide layer of 75% Ga and 25% Sc", "family": "dipole layers between amorphous silica and largely crystalline hafnia", "design": {"dopant": "Sc", "codopant": "Ga", "share": 75}, "added_cations_1e14_per_cm2": {"Ga": 5.44, "Sc": 1.81}, "method": "Learned potentials made this structure. NEP89 quenched the two films, and PET-MAD relaxed them, and then, with every mass set to 25 u, melted the middle of the stack at 5000 K, held it at 3200 K for 4.5 ps, cooled it to 1400 K in 9 ps and then to 100 K, and relaxed it. r²SCAN at 500 eV (PAW, Γ point, dipole correction) then relaxed it for up to 12 steps, towards 0.12 eV/Å. Atoms tagged 0 stayed where the potentials put them, and those tagged 2 moved as one body. The undoped stacks' and crystalline oxides' values were calculated beforehand in the DFT code, with the same PAW files. A threshold shift is the vacuum step of a blank, which is the same stack with a layer of HfO₂, less this stack's.", "check_against_measurements": "This method missed its check: for six elements, differences between mean shifts were 0.32 V off, where 0.25 was allowed and predicting no change gives 0.44. That supports a large change's direction, and not its size. The other quantities are unchecked. No measured shift was compared for Ga. Measured with Sc alone, in other stacks: −0.05 V for a whole film of its oxide, with fixed charge taken out (Adachi et al., ECS Transactions 11(4), 157, 2007).", "limits": "There is no silicon channel, gate metal or fixed charge, and the layer was put at the interface by hand. The potentials have no explicit long-range electrostatics. PET-MAD's energies favour large dipoles more than r²SCAN's do, so it probably exaggerates differences between layers. The slab's free faces can set its gap. The melt's height is fixed by an assumed volume for each oxide, which the added thickness mostly repeats.", "note": "This is one small glass. Its step scatters from glass to glass by 0.6 to 1.2 V, depending on the layer, so only the mean of many is a prediction. A state's shares are as the DFT code divides it among the atoms, and another division would give other shares.", "zero_of_the_shifts": "The blank only adds HfO₂ to HfO₂, which should shift nothing, yet its vacuum step lies 0.26 ± 0.05 V from that of the stack with no layer, for an unknown cause. So the zero of these shifts is unsure by about that much, and those from the blank were mostly more negative than the measured ones.", "threshold_shift_of_all_cells_V": {"mean": 0.043, "standard_error": 0.068, "cells": 127, "mean_from_the_stack_with_no_layer": 0.308}, "r2SCAN": {"vacuum_step_hafnia_less_silica_eV": -1.472, "slab_gap_eV": 4.098, "highest_filled_state_shares": {"O": 0.92, "Si": 0.01, "Hf": 0.05, "Ga": 0.02, "Sc": 0.0}, "lowest_empty_state_shares": {"O": 0.48, "Si": 0.01, "Hf": 0.27, "Ga": 0.23, "Sc": 0.02}, "threshold_shift_V": -0.424, "largest_force_left_eV_per_angstrom": 0.079, "dopants": {"Ga": {"effective_coordination_number": 3.97, "oxygen_bond_angstrom": 1.857, "share_of_its_oxygens_on_Si": 0.38, "share_of_its_oxygens_on_Hf": 0.62}, "Sc": {"effective_coordination_number": 5.26, "oxygen_bond_angstrom": 2.113, "share_of_its_oxygens_on_Si": 0.22, "share_of_its_oxygens_on_Hf": 0.67}}, "Si_O_Si_bridges": 44, "oxygens_on_one_Si": 9, "O_O_bonds": 0}, "structure_from_the_learned_potentials": {"cell_angstrom": [10.5, 10.5, 29.0], "elements": "O O O O Si Si O Si Si Si Si O O Si O O O O Si O O O Si O O O Si Si O Si Si Si Si O O O O Si O O O Si O Si O O O O Si O O O O O O Si Si O Si O O O O O Si O O O O Si O O Hf O O O O O O O O O O O O O O Hf O Hf O Hf O O Hf O O O O O Hf Hf O Hf O O O O O Hf O Hf Hf Hf O Hf O Hf O Hf O O O O O O Hf Hf Hf O Hf O O O Hf Hf Hf O O O O Hf Hf O Ga O Ga O O O O O O Sc Ga Ga O O Ga O Ga O O Sc", "tags": "11100110101111110100100100100100010101110111101110000011010011101010010111211112112221122211221212112121222222211222121212121112221211212112111211111111111111111111", "positions_angstrom": [[2.472, 6.895, 13.216], [10.303, 7.043, 13.16], [1.134, 4.732, 13.494], [1.158, 9.436, 7.565], [10.282, 9.322, 8.372], [5.783, 5.058, 13.004], [9.113, 9.548, 12.825], [3.871, 9.848, 6.88], [1.028, 3.298, 12.603], [7.702, 5.45, 6.831], [3.8, 0.226, 9.819], [4.058, 7.032, 11.005], [1.098, 6.064, 11.132], [10.403, 8.678, 13.33], [6.515, 9.602, 13.161], [9.884, 3.304, 12.601], [6.388, 6.367, 6.632], [0.019, 0.922, 11.763], [8.786, 3.986, 9.224], [4.925, 8.612, 6.71], [10.242, 4.584, 9.458], [4.45, 1.598, 9.201], [5.206, 7.167, 7.392], [0.1, 9.491, 9.939], [5.641, 7.363, 8.958], [8.546, 9.056, 5.792], [3.9, 7.315, 12.593], [4.771, 2.083, 7.688], [7.656, 3.997, 6.096], [1.173, 4.795, 10.132], [1.164, 9.407, 5.954], [3.706, 4.853, 8.288], [9.131, 0.048, 6.194], [4.821, 4.929, 9.454], [3.899, 6.18, 7.352], [8.095, 3.523, 10.586], [9.299, 10.493, 7.824], [8.348, 3.14, 12.116], [7.698, 2.634, 15.989], [4.687, 3.89, 12.73], [9.624, 7.906, 7.911], [0.943, 10.235, 11.12], [3.989, 8.874, 12.936], [6.887, 9.035, 14.681], [4.865, 10.352, 11.028], [0.422, 7.996, 5.545], [2.347, 0.318, 10.572], [6.238, 5.707, 11.447], [5.301, 6.283, 10.227], [3.931, 3.467, 7.456], [6.352, 2.299, 7.556], [4.395, 0.877, 6.644], [0.125, 0.099, 5.488], [2.744, 9.601, 5.695], [0.003, 8.816, 14.924], [9.307, 0.671, 12.864], [9.46, 7.758, 6.275], [4.558, 0.816, 13.625], [7.792, 2.586, 6.902], [8.871, 6.288, 6.055], [7.438, 4.121, 13.075], [8.025, 1.562, 12.362], [7.801, 7.714, 14.854], [8.246, 1.367, 5.912], [5.021, 10.086, 12.649], [8.867, 2.793, 8.113], [1.522, 3.533, 11.074], [2.251, 5.004, 8.986], [7.91, 5.144, 8.436], [1.12, 6.193, 12.739], [3.472, 9.816, 8.467], [1.122, 9.177, 12.354], [1.628, 2.514, 17.784], [3.219, 5.984, 19.79], [1.479, 9.545, 23.509], [3.654, 5.882, 16.273], [7.627, 10.03, 15.806], [9.672, 1.116, 14.374], [8.424, 0.888, 17.779], [6.722, 6.046, 23.512], [5.574, 8.034, 17.652], [2.972, 4.115, 17.951], [1.794, 7.794, 21.692], [9.537, 9.55, 23.46], [9.533, 6.054, 23.467], [8.408, 2.54, 19.793], [0.885, 6.224, 16.09], [5.574, 0.797, 23.081], [4.324, 4.304, 21.499], [8.166, 6.05, 21.99], [3.144, 9.612, 19.7], [4.454, 7.785, 19.378], [4.324, 0.797, 21.494], [7.049, 4.299, 21.696], [9.606, 7.368, 15.943], [7.048, 0.798, 21.696], [5.685, 9.589, 19.603], [4.28, 6.057, 23.457], [8.511, 6.136, 19.931], [2.91, 7.738, 17.972], [5.578, 4.298, 23.084], [4.466, 0.848, 19.375], [7.048, 7.799, 21.699], [4.444, 4.2, 19.371], [1.797, 0.797, 21.692], [9.576, 0.798, 21.506], [9.536, 2.548, 23.461], [6.723, 9.549, 23.512], [1.794, 4.301, 21.687], [2.912, 9.546, 21.976], [4.281, 9.549, 23.449], [9.817, 0.783, 19.362], [1.838, 9.623, 17.969], [0.331, 0.796, 23.087], [9.575, 4.301, 21.507], [5.573, 7.798, 23.085], [0.431, 4.338, 17.746], [0.332, 4.297, 23.088], [5.725, 2.499, 19.604], [0.329, 7.795, 23.09], [0.451, 9.566, 19.677], [1.478, 6.043, 23.51], [8.356, 9.523, 19.643], [1.478, 2.55, 23.503], [8.266, 7.536, 17.731], [3.202, 2.508, 19.888], [7.109, 2.623, 18.12], [2.914, 6.048, 21.979], [8.164, 9.548, 21.988], [4.281, 2.549, 23.448], [9.755, 4.353, 19.388], [6.722, 2.548, 23.508], [5.773, 0.74, 17.593], [0.567, 0.702, 17.69], [8.166, 2.548, 21.987], [9.806, 7.878, 19.348], [2.913, 2.55, 21.974], [5.686, 6.026, 19.368], [0.483, 6.194, 19.353], [9.576, 7.795, 21.506], [2.959, 9.55, 16.187], [1.96, 5.881, 17.884], [6.967, 9.547, 18.044], [4.323, 7.797, 21.496], [7.712, 4.191, 15.012], [3.154, 1.004, 17.757], [3.824, 2.548, 13.599], [5.597, 3.969, 17.578], [1.111, 2.862, 15.889], [4.12, 2.646, 15.446], [5.009, 6.504, 13.443], [0.398, 2.543, 19.469], [5.384, 9.157, 15.344], [4.096, 7.838, 16.153], [4.622, 4.342, 16.042], [0.359, 4.473, 15.676], [6.018, 4.845, 14.814], [0.204, 8.287, 17.518], [8.667, 1.044, 15.858], [2.054, 2.276, 13.244], [7.284, 6.075, 18.518], [8.129, 4.454, 18.082], [9.162, 5.216, 15.399], [4.316, 0.529, 15.931]]}, "structure_after_r2SCAN": {"cell_angstrom": [10.5, 10.5, 29.0], "elements": "O O O O Si Si O Si Si Si Si O O Si O O O O Si O O O Si O O O Si Si O Si Si Si Si O O O O Si O O O Si O Si O O O O Si O O O O O O Si Si O Si O O O O O Si O O O O Si O O Hf O O O O O O O O O O O O O O Hf O Hf O Hf O O Hf O O O O O Hf Hf O Hf O O O O O Hf O Hf Hf Hf O Hf O Hf O Hf O O O O O O Hf Hf Hf O Hf O O O Hf Hf Hf O O O O Hf Hf O Ga O Ga O O O O O O Sc Ga Ga O O Ga O Ga O O Sc", "tags": "11100110101111110100100100100100010101110111101110000011010011101010010111211112112221122211221212112121222222211222121212121112221211212112111211111111111111111111", "positions_angstrom": [[2.4, 6.973, 13.153], [10.244, 7.127, 13.056], [1.053, 4.797, 13.417], [1.158, 9.436, 7.565], [10.282, 9.322, 8.372], [5.708, 5.16, 12.952], [9.061, 9.599, 12.639], [3.871, 9.848, 6.88], [0.948, 3.331, 12.562], [7.702, 5.45, 6.831], [3.773, 0.242, 9.785], [3.993, 7.062, 10.95], [1.059, 6.121, 11.065], [10.342, 8.764, 13.204], [6.47, 9.655, 13.017], [9.806, 3.352, 12.564], [6.388, 6.367, 6.632], [-0.046, 1.006, 11.622], [8.786, 3.986, 9.224], [4.925, 8.612, 6.71], [10.23, 4.599, 9.43], [4.45, 1.598, 9.201], [5.206, 7.167, 7.392], [0.107, 9.483, 9.93], [5.641, 7.363, 8.958], [8.546, 9.056, 5.792], [3.825, 7.394, 12.523], [4.771, 2.083, 7.688], [7.656, 3.997, 6.096], [1.151, 4.828, 10.102], [1.164, 9.407, 5.954], [3.706, 4.853, 8.288], [9.131, 0.048, 6.194], [4.808, 4.943, 9.466], [3.899, 6.18, 7.352], [8.039, 3.556, 10.552], [9.299, 10.493, 7.824], [8.268, 3.179, 12.08], [7.627, 2.679, 15.797], [4.58, 4.028, 12.632], [9.624, 7.906, 7.911], [0.924, 10.312, 11.062], [3.912, 8.952, 12.874], [6.827, 9.1, 14.53], [4.847, 10.319, 10.939], [0.422, 7.996, 5.545], [2.325, 0.397, 10.524], [6.218, 5.809, 11.437], [5.266, 6.318, 10.212], [3.931, 3.467, 7.456], [6.352, 2.299, 7.556], [4.395, 0.877, 6.644], [0.125, 0.099, 5.488], [2.744, 9.601, 5.695], [-0.115, 8.929, 14.79], [9.248, 0.718, 12.72], [9.46, 7.758, 6.275], [4.529, 0.915, 13.468], [7.792, 2.586, 6.902], [8.871, 6.288, 6.055], [7.348, 4.157, 13.004], [7.944, 1.599, 12.281], [7.697, 7.753, 14.666], [8.246, 1.367, 5.912], [4.973, 10.135, 12.554], [8.867, 2.793, 8.113], [1.475, 3.572, 11.052], [2.251, 5.004, 8.986], [7.91, 5.144, 8.436], [1.06, 6.263, 12.665], [3.472, 9.816, 8.467], [1.107, 9.292, 12.322], [1.521, 2.602, 17.54], [3.11, 6.083, 19.54], [1.373, 9.653, 23.261], [3.559, 5.988, 16.083], [7.608, 10.071, 15.633], [9.645, 1.141, 14.222], [8.324, 0.969, 17.587], [6.616, 6.154, 23.264], [5.486, 8.097, 17.428], [2.879, 4.205, 17.699], [1.688, 7.902, 21.444], [9.431, 9.658, 23.211], [9.427, 6.162, 23.218], [8.307, 2.652, 19.557], [0.803, 6.343, 15.877], [5.468, 0.905, 22.832], [4.218, 4.412, 21.251], [8.06, 6.158, 21.742], [3.038, 9.714, 19.455], [4.349, 7.881, 19.129], [4.218, 0.905, 21.246], [6.944, 4.407, 21.448], [9.494, 7.451, 15.756], [6.943, 0.906, 21.448], [5.575, 9.685, 19.362], [4.174, 6.165, 23.209], [8.393, 6.238, 19.686], [2.812, 7.843, 17.727], [5.472, 4.406, 22.835], [4.359, 0.95, 19.135], [6.942, 7.907, 21.45], [4.34, 4.297, 19.136], [1.691, 0.905, 21.444], [9.47, 0.906, 21.258], [9.43, 2.656, 23.212], [6.617, 9.657, 23.264], [1.688, 4.409, 21.438], [2.806, 9.654, 21.728], [4.175, 9.657, 23.201], [9.733, 0.879, 19.137], [1.738, 9.714, 17.726], [0.225, 0.904, 22.839], [9.469, 4.409, 21.259], [5.468, 7.906, 22.836], [0.341, 4.443, 17.518], [0.226, 4.405, 22.839], [5.618, 2.592, 19.386], [0.223, 7.903, 22.842], [0.357, 9.673, 19.454], [1.372, 6.151, 23.262], [8.253, 9.616, 19.421], [1.373, 2.658, 23.255], [8.162, 7.635, 17.514], [3.09, 2.609, 19.64], [7.007, 2.702, 17.912], [2.808, 6.156, 21.73], [8.058, 9.656, 21.74], [4.175, 2.657, 23.2], [9.652, 4.458, 19.142], [6.617, 2.656, 23.259], [5.681, 0.842, 17.367], [0.458, 0.794, 17.441], [8.06, 2.656, 21.738], [9.706, 7.979, 19.124], [2.807, 2.658, 21.726], [5.582, 6.118, 19.143], [0.37, 6.293, 19.122], [9.47, 7.903, 21.258], [2.88, 9.645, 15.959], [1.867, 5.985, 17.658], [6.871, 9.632, 17.824], [4.217, 7.905, 21.248], [7.635, 4.275, 14.917], [3.05, 1.102, 17.521], [3.755, 2.633, 13.446], [5.513, 4.068, 17.376], [0.964, 2.956, 15.668], [4.031, 2.742, 15.288], [4.936, 6.617, 13.393], [0.292, 2.647, 19.218], [5.334, 9.292, 15.197], [4.003, 7.936, 15.902], [4.499, 4.44, 15.875], [0.277, 4.596, 15.464], [5.948, 4.948, 14.714], [0.108, 8.384, 17.313], [8.628, 1.103, 15.689], [1.982, 2.303, 13.179], [7.168, 6.168, 18.268], [8.025, 4.551, 17.833], [9.076, 5.322, 15.221], [4.231, 0.633, 15.741]]}, "run_times": ["melt and quench of 2 cells with the learned potential PET-MAD, 64 runs (164 atoms): 2,055 to 5,384 s each on 4 vCPUs (AMD EPYC, Intel Xeon).", "r²SCAN relaxation, 128 runs (164 atoms): 103 to 858 s each on 16 vCPUs (AMD EPYC, Intel Xeon).", "HSE06 single point, 4 runs (164 atoms): 388 to 704 s each on 16 vCPUs (AMD EPYC, Intel Xeon)."]}